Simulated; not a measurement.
{"formula": "PtAuSbO6", "space_group": "C2/c", "property": "effective masses", "method": {"name": "r²SCAN without spin–orbit coupling or phonons, as the bare bands' conductivity masses, averaged over each edge's carriers at 300 K", "program": "The DFT code and BoltzTraP2 26.3.1"}, "notes": ["A carrier's mass is the harmonic mean over directions.", "The distance to the next band is the least at one k-point, among the states within 0.1 eV of the edge.", "Spin–orbit coupling on its heavy atoms can change the masses markedly.", "Coordinates of k are in the reciprocal axes of the conventional cell."], "caution": "Some of these results are doubtful; see the notes after them.", "structure": {"cell": {"a": 5.556, "b": 8.624, "c": 9.602, "beta": 103.13}, "sites": [["Pt", "4e", 0, 0.3293, 0.25], ["Au", "4a", 0, 0, 0], ["Sb", "4e", 0, 0.6671, 0.25], ["O", "8f", 0.0946, 0.4975, 0.1378], ["O", "8f", 0.1507, 0.1763, 0.6361], ["O", "8f", 0.1521, 0.179, 0.1274]], "relaxed_in": "r²SCAN", "starting_structure": "a calculated one from the Alexandria database"}, "values": {"electron_mass_mₑ": 0.64, "electron_masses_by_direction_mₑ": {"at 26° from [101]": 0.32, "along b": 0.86, "at 5° from [10−1]": 3.1}, "electron_density_of_states_mass_mₑ": 0.91, "effective_density_of_conduction_states_at_300_K_per_cm3": 2.2e+19, "conduction_bottom_at": "zone-boundary point k = (0, 1, 0)", "distance_to_the_next_conduction_band_eV": 0.91, "hole_mass_mₑ": 2.1, "hole_masses_by_direction_mₑ": {"along b": 1.6, "at 6° from the normal to the ab plane": 2.1, "at 6° from a": 3.0}, "hole_density_of_states_mass_mₑ": 3.3, "effective_density_of_valence_states_at_300_K_per_cm3": 1.5e+20, "valence_top_at": "near k = (0.05, 1, −0.5)", "distance_to_the_next_valence_band_eV": 0.0}, "ground_state": {"method": "r²SCAN", "program": "dft", "energy_above_hull_meV_per_atom": 58, "magnetic_order": "none"}, "notes_on_the_results": {"notes": ["The gap of these bands, 0.29 eV, is well under HSE06's with spin–orbit coupling, 1.42, so their edges may be other states than the real ones, or have other shapes.", "The remaining notes are on the crystal's structure and ground state.", "The crystal's relaxation began in space group P-31c with 18 atoms in the primitive cell, and didn't keep that symmetry.", "In r²SCAN, a gap as narrow as this crystal's is often half the real one, or less."], "on_the_method": {"known_error": "These bands' gap is far from HSE06's, which our tests don't cover, and a light band's mass can then be off by a factor of two or more."}}, "run_times": {"this_property": ["r²SCAN single point with band energies, 6 runs (18 atoms, 147 k-points): from 32 s (bands at 88 k-points) to 72 s (bands at 320 k-points) on 4 vCPUs (Intel Xeon), summing to 5.7 min.", "BoltzTraP2, band interpolation and Boltzmann transport (18 atoms, 5 bands, 597 irreducible k-points): 11 s on 4 vCPUs (AMD EPYC).", "Together these used 24 vCPU-minutes."]}}